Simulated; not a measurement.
{"compound": "Mn(C17H29)(C13H23)", "formula": "C30H52Mn", "g_per_mol": 467.7, "ligands_with_charges_guessed_from_their_bond_lengths": {"C17H29": "CC(C)(C)c1cc(C(C)(C)C)[c-](C(C)(C)C)c1, bound by 5 C", "C13H23": "C=C(C=C([CH2-])C(C)(C)C)C(C)(C)C, bound by 2 C"}, "crystal": "The start is a measured structure (at 100 K, Reiners et al., 2016, doi:10.1021/acs.organomet.6b00281; COD 4088650). As it's used here, it's in P2_1/c and is made of molecules, with 4 C30H52Mn in a primitive cell.", "method": "Plane-wave PAW DFT in VASP 6.6.1, at 520 eV, without spin–orbit coupling. rev-vdW-DF2 relaxed the crystal, with its cell and in its starting symmetry unless a mode at Γ proved clearly unstable, and the free molecule. r²SCAN-D4, r²SCAN+rVV10 and, in all but the dearest crystals, PBE0-D4 are single points on those structures. The compound is taken to stay this crystal and to evaporate whole: melting, other crystal forms, the loss of a ligand and decomposition weren't calculated, so a value doesn't show that it can be sublimed. Each molecule is in a cube that keeps it over 9 Å from its images, with a dipole correction. The crystal's k-mesh is 2×1×1 for its energies, in a primitive cell of 9.6×15.0×19.7 Å, and repeats over at least 10.5 Å for its relaxation. PBE0's exact exchange is cut off at 7 Å in both phases. No larger or smaller molecule was tried in the vapour. Its vibrations weren't calculated, so it has no vapour pressure, and the crystal's stability is untested.", "known_errors": ["In a check against measurements, rev-vdW-DF2 met our marks for enthalpies and temperatures, but missed our mark for changes between like compounds. They're mostly halides, carbonyls, cyclopentadienyls and β-diketonates, with no amide or alkoxide. Some vibrations, single points and gases' shapes were redone after its first scores.", "On 69 measured crystals the enthalpy's mean error was 13% in rev-vdW-DF2, 13% in r²SCAN-D4, 19% in r²SCAN+rVV10 and 11% in PBE0-D4, with biases of +8%, +3%, +17% and +3%. Part of that is the measurements', as two of one compound differ by 13% on average, in the 39 that have several. In rev-vdW-DF2 the change between 92 like pairs was off by 14 kJ/mol (81% of its mean size), with the right sign in 40 of the 53 changes of 10 kJ/mol or more.", "On 29, the kelvins at which a measured pressure is reached were off by 8%, 12%, 8% and 12%, in that order of methods, and the pressures by a mean 1.0, 1.6, 1.0 and 1.7 powers of ten. For the 16 metal-organics, hypothetical packings included, log10 of the calculated pressure over the measured one averaged +1.2, +1.9, +0.1 and +2.4, and 9 M(acac)3's entropies of sublimation were 12 to 20% too high, which r²SCAN+rVV10's high enthalpies offset.", "Hypothetical packings were off by 24% in 25 enthalpies and 15% in 6 temperatures, in rev-vdW-DF2. The worst temperature, ZrBr4's, was off by -44%.", "A second DFT program, our DFT code, repeated 44 early crystals' static energies on the same structures. It differed by a mean 1.5% in r²SCAN+rVV10, but was always lower in rev-vdW-DF2: by 4 to 7% for compounds with carbon, and by up to 18% for halides.", "In small crystals, 680 eV (six tested) or finer grids (five) moved the static energies by 0.6% at most. Another 3 Å on the least vacuum and the mesh's least repeat (eleven) moved them by up to 0.3%, or 2% in SbI3. A larger cell for the vibrations moved six crystals' entropies by up to 1.6%, and their lowest optical modes by up to 7%, but in 39 whose first cell had forces of over 0.04 eV/Å it moved the entropy by up to 6%, and in 17 of those a low mode by 10 to 58%. ", "For a random 30 early molecules of over 35 atoms, a longer search of the gas's shapes, from another seed, gained at most 0.6 kJ/mol (0.3% of the static energy). "], "spin": {"net_unpaired_electrons": "5", "about": "The lowest that was found in r²SCAN, for the molecule in its starting shape. It's held in both phases, with the crystal's molecules parallel.", "others_in_kJ_per_mol_above_it": {"3": 111, "1": 184}}, "sublimation": [{"change": "Mn(C17H29)(C13H23), crystal → Mn(C17H29)(C13H23), gas", "static_energy_kJ_per_mol": {"rev-vdW-DF2": 155.3, "r²SCAN-D4": 133.3, "r²SCAN+rVV10": 159.3, "PBE0-D4": 125.6, "range": "33.7 kJ/mol, 24% of their mean size"}, "enthalpy_at_298_K_kJ_per_mol_guessed_as_2RT_less": {"rev-vdW-DF2": 150.3, "r²SCAN-D4": 128.3, "r²SCAN+rVV10": 154.4, "PBE0-D4": 120.6, "range": "33.8 kJ/mol, 24% of their mean size"}}], "parts_of_the_first_static_energy_kJ_per_mol": {"parting_the_rigid_molecules_in_rev-vdW-DF2": 162.2, "their_relaxing_in_the_gas_in_rev-vdW-DF2": -6.9, "the_D4_term_of_r²SCAN-D4": 102.7, "the_D4_term_of_PBE0-D4": 159.4}, "in_rev-vdW-DF2": {"mean_bonds_Å": {"measured": {"Mn–C": 2.349}, "relaxed_crystal": {"Mn–C": 2.3}, "gas": {"Mn–C": 2.288}}, "crystal": {"density_g_per_cm3": 1.144, "short_contacts_between_molecules_Å": {"H···H": 2.1, "C···H": 2.73, "C···C": 3.58}, "space_group": "P2_1/c", "hall_symbol": "-P 2ybc", "cell_Å_and_degrees": [15.022, 9.649, 20.751, 90.0, 115.523, 90.0], "fractional_sites": "Mn 0.2666 0.1357 0.4277; C 0.4068 0.9785 0.5741; C 0.3553 0.8951 0.5134; C 0.4245 0.1214 0.5753; C 0.2056 0.7378 0.4625; C 0.3767 0.6378 0.5187; C 0.3027 0.7453 0.5940; C 0.4840 0.1032 0.7112; C 0.5508 0.2862 0.6606; C 0.3755 0.2982 0.6437; C 0.1154 0.1080 0.5156; C 0.9627 0.2303 0.4313; C 0.1118 0.3674 0.5084; C 0.3427 0.3266 0.3235; C 0.1870 0.3773 0.2124; C 0.2336 0.5235 0.3182; C 0.2174 0.0136 0.2390; C 0.0386 0.0929 0.1789; C 0.0892 0.8966 0.2636; C 0.3104 0.7570 0.5226; C 0.4581 0.1997 0.6468; C 0.0765 0.2332 0.4651; C 0.2337 0.3720 0.2946; C 0.1228 0.0395 0.2489; C 0.3391 0.9368 0.4430; C 0.4040 0.2023 0.5116; C 0.1621 0.3272 0.3858; C 0.0970 0.1109 0.3596; C 0.1116 0.2247 0.4065; C 0.1780 0.2802 0.3258; C 0.1371 0.1413 0.3095; H 0.4234 0.9300 0.6253; H 0.2050 0.7266 0.4096; H 0.1579 0.8262 0.4602; H 0.1723 0.6431 0.4724; H 0.3420 0.5365 0.5180; H 0.4492 0.6401 0.5654; H 0.3892 0.6462 0.4703; H 0.2593 0.8312 0.6012; H 0.3756 0.7442 0.6401; H 0.2659 0.6471 0.5954; H 0.5441 0.0311 0.7171; H 0.4200 0.0421 0.7075; H 0.5092 0.1657 0.7603; H 0.5758 0.3407 0.7123; H 0.5368 0.3646 0.6188; H 0.6115 0.2193 0.6627; H 0.3087 0.2397 0.6360; H 0.3560 0.3738 0.6000; H 0.4000 0.3570 0.6941; H 0.1969 0.1050 0.5412; H 0.0887 0.0099 0.4865; H 0.0899 0.1127 0.5581; H 0.9334 0.1358 0.3992; H 0.9315 0.3204 0.3962; H 0.9362 0.2334 0.4733; H 0.0888 0.3692 0.5522; H 0.0799 0.4594 0.4749; H 0.1928 0.3767 0.5321; H 0.3831 0.3940 0.3023; H 0.3507 0.2188 0.3095; H 0.3786 0.3355 0.3823; H 0.1095 0.4118 0.1911; H 0.1892 0.2781 0.1874; H 0.2274 0.4534 0.1953; H 0.2687 0.5899 0.2925; H 0.2752 0.5362 0.3762; H 0.1578 0.5615 0.3020; H 0.2455 0.1067 0.2236; H 0.2031 0.9354 0.1968; H 0.2766 0.9732 0.2887; H 0.9710 0.1076 0.1864; H 0.0223 0.0160 0.1360; H 0.0560 0.1920 0.1610; H 0.1421 0.8539 0.3152; H 0.0834 0.8232 0.2213; H 0.0159 0.9008 0.2635; H 0.4031 0.9792 0.4371; H 0.2984 0.8634 0.4000; H 0.4112 0.3149 0.5203; H 0.4460 0.1709 0.4815; H 0.1845 0.4277 0.4114; H 0.0605 0.0144 0.3611"}, "gas": {"Mn(C17H29)(C13H23)": {"search": "The learned potential OrbMol-v2 relaxed 32 shaken starts, with any groups turned, and no other isomer tried. DFT relaxed the shape that it has in the crystal's start, and the potential's lowest. The first ended lower, by 2.3 kJ/mol.", "ligand_atoms_at_bonding_distance": "Mn has 7 C", "dipole_D_in_r²SCAN": 0.56, "structure_Å": "Mn -0.327 -0.180 0.046; C 1.060 0.159 2.903; C 0.181 1.193 2.523; C 1.106 -1.150 2.392; C 0.595 3.509 1.599; C -0.589 3.210 3.798; C 1.864 2.811 3.613; C 3.380 -1.367 3.588; C 1.809 -3.295 3.471; C 3.013 -2.498 1.412; C 2.860 1.049 -0.842; C 2.621 1.162 -3.337; C 3.073 -1.034 -2.228; C -2.974 -2.324 -0.675; C -3.311 -1.953 -3.156; C -1.506 -3.413 -2.333; C -3.902 0.981 -1.147; C -3.111 1.564 -3.477; C -2.355 2.862 -1.509; C 0.522 2.653 2.881; C 2.317 -2.049 2.713; C 2.337 0.305 -2.085; C -2.268 -2.105 -2.032; C -2.700 1.437 -1.991; C -0.999 0.962 1.732; C 0.094 -1.686 1.509; C 0.132 -1.145 -2.027; C -0.151 1.098 -1.881; C 0.837 0.086 -1.977; C -1.286 -0.919 -1.989; C -1.469 0.521 -1.898; H 1.876 0.444 3.560; H -0.346 3.491 1.030; H 1.401 3.152 0.939; H 0.806 4.558 1.861; H -0.373 4.256 4.069; H -0.658 2.621 4.726; H -1.571 3.179 3.304; H 2.705 2.434 3.010; H 1.869 2.288 4.582; H 2.044 3.879 3.813; H 2.979 -1.074 4.570; H 3.800 -0.472 3.101; H 4.209 -2.071 3.765; H 2.653 -3.958 3.725; H 1.091 -3.869 2.868; H 1.308 -3.002 4.407; H 3.451 -1.633 0.889; H 2.321 -3.003 0.721; H 3.828 -3.202 1.645; H 2.653 0.482 0.082; H 2.380 2.036 -0.745; H 3.949 1.209 -0.912; H 2.132 2.145 -3.265; H 2.247 0.662 -4.244; H 3.705 1.325 -3.453; H 4.160 -0.862 -2.292; H 2.760 -1.562 -3.142; H 2.885 -1.693 -1.368; H -3.703 -3.148 -0.755; H -3.509 -1.433 -0.325; H -2.238 -2.604 0.096; H -2.815 -1.782 -4.124; H -4.010 -1.126 -2.981; H -3.908 -2.876 -3.235; H -2.226 -4.245 -2.386; H -0.779 -3.656 -1.542; H -0.974 -3.362 -3.295; H -4.319 0.023 -1.476; H -4.708 1.729 -1.222; H -3.624 0.892 -0.084; H -2.270 1.959 -4.069; H -3.960 2.260 -3.578; H -3.403 0.601 -3.913; H -1.978 2.860 -0.475; H -3.265 3.483 -1.538; H -1.608 3.350 -2.151; H -1.674 0.172 2.091; H -1.572 1.859 1.470; H 0.317 -2.681 1.101; H -0.932 -1.674 1.905; H 0.604 -2.121 -2.086; H 0.059 2.164 -1.825"}}}, "run_times": ["r²SCAN single point on a molecule, to choose its spin, in VASP, 3 runs (83 atoms): 126 to 269 s each on 32 vCPUs (AMD EPYC).", "rev-vdW-DF2 relaxation of a crystal and its cell in VASP (332 atoms): 6,692 s on 32 vCPUs (AMD EPYC).", "single points on a crystal, up to r²SCAN+rVV10, in VASP (332 atoms): 2,355 s on 32 vCPUs (Intel Xeon).", "single points on a crystal, up to PBE0, in VASP (332 atoms): 10,452 s on 32 vCPUs (Intel Xeon).", "rev-vdW-DF2 single point on a molecule in its crystal's shape, in VASP (83 atoms): 7,785 s on 32 vCPUs (Intel Xeon).", "a search of a molecule's shapes, with the learned potential OrbMol-v2 (83 atoms): 513 s on 8 vCPUs (AMD EPYC).", "rev-vdW-DF2 relaxation of a molecule in VASP, 2 runs (83 atoms): 2,216 to 2,371 s each on 32 vCPUs (AMD EPYC).", "single points on a molecule, up to r²SCAN+rVV10, in VASP (83 atoms): 4,634 s on 32 vCPUs (AMD EPYC).", "single points on a molecule, up to PBE0, in VASP (83 atoms): 5,007 s on 32 vCPUs (Intel Xeon)."]}